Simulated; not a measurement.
{"formula": "K2YbCdAs2", "space_group": "P-4m2", "property": "Bader charges", "method": {"name": "r²SCAN+rVV10, with Bader's analysis of the density", "program": "our DFT code", "known_error": "In our tests on over 100 crystals, our DFT code's and VASP's mean charges of an element differed by 0.01 e in the median, and by about 0.3 e at most, in perchlorates, where our DFT code's match a calculation with all the electrons."}, "notes": ["A Bader charge is not an oxidation state: in a salt it's usually smaller, and in an alloy it also counts how the atoms share the space.", "Our own script averages the atoms' charges, and gives any maximum of the density on a bond between two like atoms of a non-metal or metalloid to those atoms.", "The values leave out spin–orbit coupling.", "The remaining notes are on the crystal's structure and ground state.", "r²SCAN binds trivalent Yb too weakly, by about 0.6 eV for each Yb atom beyond its usual error, and divalent YbCl₂ by 0.4, in our tests against measurement.", "r²SCAN puts ytterbium's filled 4f states too high, so the real gap may be much wider than r²SCAN's.", "The ground state's two gaps alone don't show whether spin–orbit coupling has inverted the bands.", "With spin–orbit coupling a gap in r²SCAN+rVV10 is usually too narrow, unless the bands are inverted, so it needn't be nearer the real one than the gap without."], "structure": {"cell": {"a": 4.684, "c": 7.872}, "sites": [["K", "2g", 0, 0.5, 0.3615], ["Yb", "1a", 0, 0, 0], ["Cd", "1b", 0.5, 0.5, 0], ["As", "2g", 0, 0.5, 0.7961]], "relaxed_in": "r²SCAN+rVV10", "starting_structure": "a calculated one from the Open Quantum Materials Database"}, "values": {"mean_charges_e": {"K": 0.75, "Yb": 1.34, "Cd": 0.18, "As": -1.51}, "mean_basin_volumes_Å3": {"K": 23.9, "Yb": 17.9, "Cd": 23.9, "As": 41.6}}, "ground_state": {"method": "r²SCAN+rVV10", "program": "our DFT code", "energy_above_hull_meV_per_atom": 0, "magnetic_order": "none"}, "run_times": {"this_property": ["Our DFT code, r²SCAN+rVV10 single point with Bader charges (6 atoms, 216 k-points): 40 s on 4 vCPUs (Intel Xeon)."]}}